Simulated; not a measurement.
{"formula": "C16H17NO3S", "space_group": "P-1", "property": "refractive index and optical absorption", "method": {"name": "r²SCAN+rVV10 by independent particles, moved to HSE06's gap, without excitons, local fields, phonons or spin–orbit coupling", "program": "dft", "known_error": "In our tests on three crystals of molecules or rare-gas atoms the refractive index was 6 to 9% too high, partly because their relaxed cells are denser than the measured ones."}, "notes": ["Local fields, which are strong in a molecule or a molecular ion, would lower the index most along its bonds, and can halve the birefringence, though they hardly changed a carbonate's.", "The onsets rest on HSE06's gap, which is too narrow in such crystals, and leave out excitons, which lower a real edge and so take back much of that error, or reverse it. In our two tests, that gap lay 0.3 and 0.4 eV above the measured edge of absorption.", "Coordinates of k are in the reciprocal axes of the conventional cell.", "The remaining notes are on the crystal's structure and ground state.", "In a crystal of molecules, the gap in r²SCAN+rVV10 was typically 35 to 45% narrower than by G₀W₀ in our tests."], "structure": {"cell": {"a": 7.903, "b": 9.672, "c": 10.047, "alpha": 73.88, "beta": 82.89, "gamma": 74.82}, "sites": [["C", "2i", 0.0056, 0.0587, 0.287], ["C", "2i", 0.0453, 0.3184, 0.9027], ["C", "2i", 0.0487, 0.1887, 0.8674], ["C", "2i", 0.0736, 0.8362, 0.6364], ["C", "2i", 0.0782, 0.4411, 0.8014], ["C", "2i", 0.0872, 0.1792, 0.7303], ["C", "2i", 0.103, 0.042, 0.6898], ["C", "2i", 0.1131, 0.4336, 0.6642], ["C", "2i", 0.1191, 0.3034, 0.6291], ["C", "2i", 0.1768, 0.0467, 0.2121], ["C", "2i", 0.226, 0.8724, 0.5711], ["C", "2i", 0.358, 0.8071, 0.4783], ["C", "2i", 0.3683, 0.5242, 0.303], ["C", "2i", 0.4131, 0.7507, 0.9245], ["C", "2i", 0.4408, 0.6353, 0.3423], ["C", "2i", 0.4785, 0.1345, 0.1065], ["H", "2i", 0.0238, 0.7457, 0.6277], ["H", "2i", 0.0181, 0.3229, 1.0099], ["H", "2i", 0.0248, 0.0935, 0.9468], ["H", "2i", 0.0753, 0.5422, 0.8293], ["H", "2i", 0.138, 0.5283, 0.5837], ["H", "2i", 0.1495, 0.2973, 0.5224], ["H", "2i", 0.2454, 0.5765, 0.2516], ["H", "2i", 0.3039, 0.7797, 0.9974], ["H", "2i", 0.3442, 0.0454, 0.5739], ["H", "2i", 0.3465, 0.4353, 0.3929], ["H", "2i", 0.3597, 0.7463, 0.831], ["H", "2i", 0.4606, 0.7255, 0.253], ["H", "2i", 0.4631, 0.4738, 0.231], ["H", "2i", 0.4284, 0.1289, 0.0122], ["H", "2i", 0.4455, 0.9761, 0.8444], ["H", "2i", 0.4354, 0.415, 0.6076], ["H", "2i", 0.4914, 0.6404, 0.972], ["O", "2i", 0.2424, 0.9541, 0.1476], ["O", "2i", 0.3149, 0.6997, 0.4403], ["O", "2i", 0.4937, 0.8476, 0.4371], ["N", "2i", 0.2405, -0.0033, 0.605], ["S", "2i", 0.2895, 0.1814, 0.2221]], "relaxed_in": "r²SCAN+rVV10", "starting_structure": "a measured one from the Crystallography Open Database"}, "values": {"refractive_index_at_long_wavelengths": 1.79, "electronic_permittivity": 3.22, "refractive_index_at_589_nm": 1.86, "refractive_index_at_589_nm_by_polarisation": {"at 50° from c": 1.6, "at 37° from a": 1.93, "at 28° from b": 2.01}, "birefringence_at_long_wavelengths": 0.352, "birefringence_at_589_nm": 0.416, "abbe_number": 16, "onset_of_direct_absorption_at_1_per_μm_eV": 3.86, "onset_above_band_gap_eV": 0.01, "onset_of_direct_absorption_at_10_per_μm_eV": 3.89, "direct_absorption_at_589_nm_per_μm": 0, "efficiency_of_an_ideal_solar_cell_0.5_μm_thick_by_direct_absorption_percent": 0.1}, "ground_state": {"method": "r²SCAN+rVV10", "program": "dft", "energy_above_hull_meV_per_atom": 164, "magnetic_order": "none"}, "notes_on_the_results": {"notes": ["Every transition is moved up by 0.73 eV, which makes the least direct gap 3.86 eV, as in HSE06. That is also its band gap.", "The transition across r²SCAN+rVV10's least direct gap, at a point near k = (0.08, 0.49, 0.44), is weak: its Kane energy 2|p|²/m is 0.40 eV, as a mean over polarisations. The first transition at that point whose mean Kane energy is 1 eV or more lies 0.51 eV higher. But absorption is strong just above that gap, so the transition across the least direct gap doesn't describe the edge.", "Some polarisation reaches 1 per μm at 3.86 eV, and at 4.45 eV all of them do, a spread of 0.59 eV. The first polarisation lies at 24° from b and the last at 43° from c, 82° apart.", "Up to 11 eV, the mean ε₂, smoothed by 0.1 eV, has peaks of 4.1 at 4.5 eV, 2.8 at 5.4 eV, 2.4 at 6.2 eV and 1.8 at 9.0 eV.", "The remaining notes are on the crystal's structure and ground state.", "Its volume ends 9% smaller than in the measured structure from which it began. The calculation leaves out thermal and zero-point expansion."]}, "run_times": {"this_property": ["HSE06 single point with band energies (76 atoms, 8 k-points, bands at 6 k-points): 43 s on 32 vCPUs (Intel Xeon).", "r²SCAN+rVV10 single point with independent-particle optics (76 atoms, 24 k-points, 12-point k-mesh for the optics, 287 bands, k·p interpolation between the k-points): 91 s on 16 vCPUs (Intel Xeon).", "r²SCAN+rVV10 single point with independent-particle optics (76 atoms, 24 k-points, 1 k-point for the optics, 105 empty bands): 55 s on 16 vCPUs (Intel Xeon).", "Together these used 62 vCPU-minutes."]}}